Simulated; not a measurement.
{"formula": "NdNi2Si2", "space_group": "I4/mmm", "property": "surface energy and work function", "of": {"face": "(0 0 1)", "termination": "half a plane of Nd, with Si at 1.26 Å beneath it as cut"}, "method": {"name": "r²SCAN on a slab", "program": "our DFT code", "known_error": "In our r²SCAN tests, work functions were 0.2 eV too low on average and up to 0.7 (37 faces of 16 crystals), and five elements' mean surface energies within 21% of measurement; compounds' are untested."}, "notes": ["The slab has no spin, so any moment that Ni would take up at the face is left out.", "The surface stress is rough: in our test on one face of a metal, it went from 0.8 to 1.9 N/m with the mesh and the thickness.", "The cut leaves half of one plane on each side, and a face that ends in a whole plane can have very different values.", "The cut breaks 24.6 Nd–Ni (3.13 Å), 24.6 Nd–Si (3.12 Å) and 6.1 Si–Si (2.53 Å) bonds per nm², for the two new faces together.", "The slab is bare and stoichiometric. A learned potential (PET-OMat) chose its cut and starting positions, from which r²SCAN relaxed it. A reconstruction may have been missed, and no other thickness was tried.", "The remaining notes are on the crystal's structure and ground state.", "Nd is calculated as trivalent, with its 4f electrons held in the core, so their moment and levels are left out. Its PAW file is pslibrary's, regenerated with an added f projector that was set by agreement with VASP."], "values": {"surface_energy_J_per_m2": 1.72, "work_function_eV": 2.39, "tensile_surface_stress_averaged_over_directions_N_per_m": 1.3, "outer_atoms_move_out_from_slab_middle_A": {"Nd": -0.25}}, "structure": {"cell": {"a": 4.035, "c": 9.584}, "sites": [["Nd", "2a", 0, 0, 0], ["Ni", "4d", 0, 0.5, 0.25], ["Si", "4e", 0, 0, 0.368]], "relaxed_in": "r²SCAN", "starting_structure": "a measured one from the Crystallography Open Database", "slab": {"atoms": 30, "thickness_A": 14.4, "surface_cell": {"a": 4.04, "b": 8.07, "gamma": 90.0}}}, "ground_state": {"method": "r²SCAN", "program": "our DFT code", "energy_above_hull_meV_per_atom": 0, "magnetic_order_without_4f_moments": "none"}, "notes_on_the_results": {"notes": ["Another cut of this face gives 1.68 J/m², as the mean of its two sides."]}, "run_times": {"this_property": ["The learned potential PET-OMat, first guess at the structure, which DFT may not use (5 atoms): 8 s on 4 vCPUs (AMD EPYC).", "The learned potential PET-OMat, screening and relaxations of candidate slabs, 3 runs (at most 112 atoms): from 37 s (1 face) to 2.6 min (12 faces) on 16 vCPUs (AMD EPYC), summing to 3.9 min.", "Our DFT code, r²SCAN relaxation in a fixed cell, 5 runs (cell with vacuum): from 17 s (15 atoms, 81 k-points, 5 steps) to 65 s (40 atoms, 36 k-points, 5 steps) on 16 vCPUs (AMD EPYC), summing to 3.1 min.", "Our DFT code, r²SCAN single point, 6 runs: from 20 s (10 atoms, 1,372 k-points) to 70 s (30 atoms, 98 k-points, cell with vacuum) on 16 vCPUs, summing to 4.3 min.", "Our DFT code, r²SCAN single point, 4 runs: from 14 s (5 atoms, 14×14×14 k-mesh) to 52 s (5 atoms, 2,548 k-points) on 4 vCPUs (AMD EPYC), summing to 2.5 min.", "Together these used 3.2 vCPU-hours.", "These runs were for 5 cuts of its faces together."]}}